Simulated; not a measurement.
{"formula": "Na2ZnFe(PO4)2", "space_group": "P2_1/c", "property": "magnetic ground state among collinear orders", "method": {"name": "r²SCAN+U (U = 2.5 eV on Fe)", "program": "dft", "known_error": "On oxides and halides with a U in our tests, it told rightly whether a magnet has a net moment or is an antiferromagnet in 158 of 184, missed measured ordered moments by 0.3 μB on average, and gave an order to 10 of 11 that really have none. Its competing phases and elements may have used any of our builds. Put on one zero, their energies agreed within 0.13 meV per atom in nine of ten, but about one magnetic run in fifty ended in another state."}, "notes": ["The moments are spins alone, and a site's is that within a sphere whose radius is about 0.4 of its atom's shortest bond.", "In our tests on oxides, the gap in r²SCAN with a U missed measured ones by 0.5 eV on average, and was about as often too wide as too narrow."], "caution": "Some of these results are doubtful; see the notes after them.", "structure": {"cell": {"a": 5.024, "b": 8.944, "c": 8.44, "beta": 126.1}, "sites": [["Na", "4e", 0.2878, 0.1488, 0.7555], ["Zn", "2a", 0, 0, 0], ["Fe", "2d", 0.5, 0, 0.5], ["P", "4e", 0.2094, 0.6761, 0.2472], ["O", "4e", 0.1177, 0.1215, 0.4374], ["O", "4e", 0.1962, 0.6497, 0.7461], ["O", "4e", 0.243, 0.6204, 0.4303], ["O", "4e", 0.5008, 0.6172, 0.2499]], "relaxed_in": "r²SCAN+U (U = 2.5 eV on Fe)", "starting_structure": "a calculated one from the Materials Project"}, "values": {"magnetic_order": "antiferromagnetic", "kind_of_order_is_decided_in_this_method": true, "net_moment_μB_per_formula_unit": 0.0, "site_moments_μB": {"Fe": [3.4, -3.4]}, "list_of_orders": [{"order": "the ground state's order (spins opposed in none of the Fe–Fe pairs at 5.02 Å, all at 6.15 Å and none at 6.82 Å)", "energy_meV_per_magnetic_atom": -2.5}, {"order": "spins opposed in all of the Fe–Fe pairs at 5.02 Å, none at 6.15 Å and all at 6.82 Å", "energy_meV_per_magnetic_atom": -2.1}, {"order": "spins opposed in none of the Fe–Fe pairs at 5.02 Å, half at 6.15 Å and none at 6.82 Å", "energy_meV_per_magnetic_atom": -1.2}, {"order": "spins opposed in none of the Fe–Fe pairs at 5.02 Å, half at 6.15 Å and all at 6.82 Å", "energy_meV_per_magnetic_atom": -1.2}, {"order": "parallel spins", "energy_meV_per_magnetic_atom": 0}]}, "ground_state": {"method": "r²SCAN+U", "program": "dft", "energy_above_hull_meV_per_atom": 13}, "notes_on_the_results": {"notes": ["By their coarse meshes of k-points, the list's energies can be several meV off.", "Spins are parallel out to 5.02 Å, and opposed in all of the Fe–Fe pairs at 6.15 Å and in all at 6.17 Å. The spins form alternating (010) layers, 4.5 Å apart.", "This is the lowest state found from nine collinear starts. The list's distances and energies, per Fe, are from rougher runs with fewer k-points, on the structure relaxed from parallel spins. With the full k-points, and relaxed only where that promised a gain, this state lies 2.5 meV per Fe below parallel spins. Relaxing this order promised next to no gain, so its structure is the one to which the parallel start relaxed. The list leaves out further states, from −1.0 up.", "The electrons with a U may settle in several states, and this is the lowest that a search found in this cell."]}}